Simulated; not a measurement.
{"step": "MoCl5* → MoCl4* + Cl*", "covered_by": "O*, 12 in the cell, or 10.7 a nm²", "face": "Mo(110)", "about": "Part of a network of reactions for the thermal atomic layer deposition of Mo on itself. The slab was cut from the crystal at rev-vdW-DF2's lattice (a = 3.149 Å), and is 6.7 Å thick, with its lowest 50% of atoms held. In rev-vdW-DF2's tests of this slab with Cl, CO and an adatom, a finer k-mesh than the energies' moved an energy of adsorption by up to 0.03 eV (1.5%), a wider cell (where the site was the same) by 0.02 eV (0.8%), and more held layers by 0.02 eV (0.9%), where the percentages are of those energies' mean size. ", "method": "Plane-wave PAW DFT in our DFT code. rev-vdW-DF2 made the structures and vibrations, from starts that learned potentials proposed, and r²SCAN+rVV10, optB88-vdW and RPBE are single points on those structures. optB88-vdW is close kin to rev-vdW-DF2, so their agreement shows little. RPBE has no dispersion, so it binds large fragments too weakly, to the slab and to each other. A star marks what is adsorbed. Energies are electronic, with no zero-point energy unless they say so. PET-MAD ran with D3 dispersion. The slab is Mo64, with its lowest 32 atoms held, in a cell of 1.12 nm² by 25 Å, with a dipole correction. Its k-mesh is 2×2 shifted for structures and 3×3 for energies, which are extrapolated from a Gaussian smearing of 0.2 eV. Each energy had a search for lower electronic states. rev-vdW-DF2's also tested for a magnet, and the other methods have spin only where it found one. In a bond or a structure the slab's atoms are marked (s) and the layer's (l), and z is from the slab's highest atom under the layer alone. Atoms count as bonded within 1.22 times the sum of their covalent radii plus 0.1 Å, and hollows of different stacking aren't told apart. Wavenumbers are with the slab held still, so by the reduced mass the stretch of a bond to one of its atoms is too low, by up to about half where that atom is much the lighter. The layer is held still too, so the stretch of a heavy atom's bond to one of its light atoms can be several times too low. The layer's copies are spectators, and whatever the equation names is added to them. Every structure has that same count, which stay whole on the slab but are arranged anew, and its energy is taken against the layer alone, as its own search arranged it, which needn't be the lowest way. What is added can squeeze the spectators into the rest of a small cell, which can cost more than on a wide face at this coverage. Only a metal atom that is added, bare or in a complex, may bond to spectators, and not if one of its ligands is their like. Any other bond to one counts as another species, and so as another step. Whether such a layer would form, or last at a process's temperature, isn't tested here. Each reactant and product is at its lowest found, in a cell of its own with the whole layer. But MoCl5* was sought by landing the free molecule, so a lower form may lie behind a barrier. A path may pass through such a form, and the values still count from the given one.", "the_layer_alone_in_rev-vdW-DF2": {"copies_by_their_bonds": {"O to 3 Mo": 11, "O to 4 Mo": 1}}, "search": "The learned potential PET-MAD began 18 scans and 40 guesses with the bonds half made, tried tops in 32 further arrangements of the spectators, and refined the lowest. DFT tried 1 of its lowest paths, and a lower one may exist. Moves between sites, of the spectators too, are taken to be faster than the step.", "known_errors": ["Against 15 barriers of small molecules on Ru, Rh, Ir and NiAl, derived from measurements (three are those of functionals that match molecular beams, one of them RPBE), the mean absolute error was 0.41 eV (46% of the mean size) in rev-vdW-DF2, 0.50 (55%) in r²SCAN+rVV10, 0.35 (39%) in optB88-vdW and 0.16 (18%) in RPBE. On average rev-vdW-DF2 put the 7 from the gas 0.56 eV (77%) too low, the 5 splittings on the surface 0.29 eV (31%) too low and the 3 recombinations 0.28 eV (22%) too high. In rev-vdW-DF2, 29 differences between them of over 0.2 eV (0.87 on average) were 58% off, and 86% had the right sign. So rev-vdW-DF2 missed our pass mark (0.2 eV and 25%, with differences under 50% off and 85% right in sign). RPBE met it. Trends between faces are barely tested. No measured case had a halogen, a precursor or a large ligand, or was on Mo or a silicide.", "In all 26 whole reactions that were checked against tabulated enthalpies (of metal halides, carbonyls and RuO₄), all four methods put the way from the gaseous precursor to the film too far uphill, by a mean 1.6 to 1.9 eV a molecule (47% to 57% of the mean size). Their spread doesn't show this error, and how it's shared among the steps is unknown.", "That check is of clean faces. Among spectators only two values were checked, water's binding among O on Ru and CO's barrier to burning among O on Rh (with 0.44 of a layer, against the measured 0.5), and the mean absolute error was 0.18 eV (20% of the mean size) in rev-vdW-DF2, 0.33 (37%) in r²SCAN+rVV10, 0.18 (21%) in optB88-vdW and 0.27 (30%) in RPBE. These are too few for a pass.", "A lower arrangement may exist. A fragment that is no step's reactant has seldom had such a start.", "Of 161 random states and tops on covered faces, a search twice as long from another seed found one lower by over 0.1 eV for 29 (18%), by 1.12 eV at most, and only a higher one for 25. It found one for 1 of the 2 that had none.", "In 14 random cases with no spin in the narrower cells, VASP's r²SCAN+rVV10 gave the saddles' heights over their two ends within 0.008 eV of this program's on average (1.0% of their mean size), and 0.04 eV at worst."], "outcome": "The top is a saddle that was converged on DFT's forces, with a negative curvature along its mode. DFT relaxations from its two sides gave the structures before and after it. Those could stop at 0.05 eV/Å, so either may be a shelf and no true minimum.", "top_above_the_reactants_eV": {"covered": {"r²SCAN+rVV10": 0.65, "optB88-vdW": 0.6, "RPBE": 0.65}}, "top_above_the_free_molecule_eV": {"covered": {"r²SCAN+rVV10": -2.53, "optB88-vdW": -2.11, "RPBE": 0.31, "signs": "differ, but only by RPBE's"}}, "top_above_the_products_eV": {"covered": {"rev-vdW-DF2": 2.34, "r²SCAN+rVV10": 2.36, "optB88-vdW": 2.1, "RPBE": 2.02, "range": "0.34 eV, 15% of their mean size (0.26 eV without RPBE)"}}, "reaction_energy_eV": {"covered": {"rev-vdW-DF2": -1.71, "r²SCAN+rVV10": -1.71, "optB88-vdW": -1.5, "RPBE": -1.37, "range": "0.34 eV, 22% of their mean size (0.21 eV without RPBE)", "signs": "agree"}, "clean": {"rev-vdW-DF2": -1.35, "r²SCAN+rVV10": -1.32, "optB88-vdW": -1.41, "RPBE": -1.34}}, "rates": {"about": "By transition-state theory, at kT/h over the highest in free energy of the top and the two sides, with no tunnelling, diffusion or count of equivalent paths. Where two fragments meet, a constant is per site, and is to be multiplied by both coverages. The adsorbate's atoms vibrate harmonically on a rigid slab, with imaginary modes and those under 50 cm⁻¹ raised to that, which understates the entropy of what is loosely bound. They leave out the layer's own vibrations and the entropy of its arrangements.", "°C": [200, 300, 400], "forward": {"rev-vdW-DF2_zero_point_change_to_the_top_eV": -0.01, "rev-vdW-DF2_prefactor_over_the_top_at_300_°C_per_s": "8.4e+12", "log10_rate_constant_per_s": {"rev-vdW-DF2": [6.3, 7.5, 8.3], "r²SCAN+rVV10": [6.1, 7.3, 8.1], "optB88-vdW": [6.6, 7.7, 8.5], "RPBE": [6.1, 7.3, 8.2], "range": [0.5, 0.4, 0.4], "range_without_RPBE": [0.5, 0.4, 0.4]}}, "backward": {"rev-vdW-DF2_zero_point_change_to_the_top_eV": -0.02, "rev-vdW-DF2_prefactor_over_the_top_at_300_°C_per_s": "2.1e+13", "log10_rate_constant_per_s": {"rev-vdW-DF2": [-11.5, -7.1, -4.1], "r²SCAN+rVV10": [-11.7, -7.3, -4.3], "optB88-vdW": [-8.9, -5.0, -2.3], "RPBE": [-8.1, -4.3, -1.7], "range": [3.6, 3.0, 2.6], "range_without_RPBE": [2.8, 2.3, 2.0]}}, "from_the_gas": {"about": "Of an ideal gas that is trapped at every collision, and then either leaves or takes this step, on 15 sites a nm². It assumes a free way to where the path begins, which may be a ready hole in the layer, so the real chance may be orders of magnitude lower.", "collisions_per_site_and_s_at_10_Pa": [4900.0, 4400.0, 4100.0], "log10_chance_per_collision_if_the_way_in_is_free": {"rev-vdW-DF2": [0.0, 0.0, 0.0], "r²SCAN+rVV10": [0.0, 0.0, 0.0], "optB88-vdW": [0.0, 0.0, 0.0], "RPBE": [-9.9, -9.2, -8.6], "range": [9.9, 9.2, 8.6], "range_without_RPBE": [0.0, 0.0, 0.0]}}}, "in_rev-vdW-DF2": {"apart": {"MoCl5*": "Mo to 2 Mo; Cl to 3 Mo; Cl to 2 Mo; Cl to 1 Mo; Mo to a spectator's O", "MoCl4*": "Mo to 4 Mo; Cl to 3 Mo (×2); Cl to 1 Mo; Mo to a spectator's O", "Cl*": "Cl to 3 Mo"}, "along_the_path": {"before": {"eV_against_the_top_on_the_structures_mesh": -0.31, "parting_Mo1–Cl5_Å": 2.61, "bonded": "Mo to 2 Mo; Cl to 3 Mo; Cl to 2 Mo; Mo to a spectator's O"}, "top": {"eV_against_the_top_on_the_structures_mesh": 0.0, "parting_Mo1–Cl5_Å": 3.18, "bonded": "Mo to 2 Mo; Cl to 3 Mo; Cl to 2 Mo; Mo to a spectator's O"}, "after": {"eV_against_the_top_on_the_structures_mesh": -0.4, "parting_Mo1–Cl5_Å": 4.1, "bonded": "Mo to 2 Mo; Cl to 3 Mo; Cl to 4 Mo; Mo to a spectator's O"}}, "at_the_top": {"bonds_to_the_slab_Å": {"Mo1–Mo(s)": [2.9, 3.23], "Cl3–Mo(s)": [2.54, 2.54, 2.6], "Cl5–Mo(s)": [2.5, 2.53]}, "own_bonds_Å": {"Mo1–Cl2": 2.28, "Mo1–Cl3": 2.79, "Mo1–Cl4": 2.27, "Mo1–Cl6": 2.27}, "bader_charge_e": -0.59, "bader_charges_e": {"Mo1": 1.6, "Cl2": -0.37, "Cl3": -0.48, "Cl4": -0.41, "Cl5": -0.52, "Cl6": -0.42}, "work_function_eV": {"the_layer_alone": 5.94, "with_it": 6.04}, "moment_of_the_cell_μB": 0.94, "wavenumbers_cm-1": "96i 35 53 60 89 99 122 133 154 181 186 196 208 241 250 363 372 379", "to_the_nearest_spectators_Å": ["Mo1–O(l) 2.02", "Cl5–O(l) 2.92", "Cl3–O(l) 2.94"], "structure_Å": "Mo1 0.00 0.00 2.59; Cl2 -1.47 -1.23 3.83; Cl3 -2.05 1.77 1.89; Cl4 0.23 1.53 4.26; Cl5 2.25 2.13 1.86; Cl6 1.82 -1.28 3.05; Mo(s) 0.13 -1.69 -0.16; Mo(s) -0.74 0.85 -0.08; Mo(s) -3.55 1.10 -0.05; Mo(s) -1.70 3.45 -0.07; Mo(s) 2.07 0.72 -0.20; Mo(s) 1.04 3.24 -0.07; O(l) -1.15 -0.79 1.13; O(l) 2.12 4.86 0.84; O(l) -2.99 4.44 1.11"}}, "notes": ["The clean face's top is no saddle.", "Past the top further bonds part, to give MoCl3* + 2 Cl*, so the path doesn't end at the equation's products.", "Where a top lies below the reactants or the products, the barrier is only the rise to the higher of those."], "doubts": ["The barrier to getting through the layer from the gas has no estimate here, and may be what limits this step.", "Some of these results are doubtful; see the notes after them."], "notes_on_the_results": {"doubts": ["On PET-MAD 15 of 56 starts of MoCl5* broke up, so it may split where it reaches the slab, as most of those starts put it in a ready hole in the layer. Its state is only the lowest that stayed whole.", "In rev-vdW-DF2 2 of 4 starts of MoCl5* on the clean face didn't stay as they were. The lowest of those became MoCl* + 4 Cl*, 1.61 eV below the given state, which may be short-lived.", "On PET-MAD 62 of 64 starts of MoCl5* on the clean face broke up, so it may split as it lands. Its state is only the lowest that stayed whole.", "On PET-MAD 8 of 56 starts of MoCl4* broke up, so it may split where it reaches the slab, as most of those starts put it in a ready hole in the layer. Its state is only the lowest that stayed whole.", "In MoCl4* one Mo–Cl bond is 2.96 Å, against another's 2.32, so that ligand has nearly left.", "In rev-vdW-DF2 4 of 5 starts of MoCl4* on the clean face didn't stay as they were. The lowest of those became MoCl2* + 2 Cl*, 0.98 eV below the given state, which may be short-lived.", "On PET-MAD 63 of 64 starts of MoCl4* on the clean face broke up, so it may split as it lands. Its state is only the lowest that stayed whole."]}, "run_times": ["a search for a fragment's layers with the learned potential PET-MAD (89 atoms): 1,288 s on 16 vCPUs (AMD EPYC).", "anneals by molecular dynamics, and relaxations with a learned potential, and not DFT (76 atoms): 125 s on one shared H100.", "relaxations with a learned potential, and not DFT (76 atoms): 2 s on one shared H100.", "rev-vdW-DF2 relaxation of a slab in our DFT code, 5 runs (76 atoms): 40 to 150 s each on 16 vCPUs (AMD EPYC).", "rev-vdW-DF2 single point on a slab in our DFT code, with a search for lower electronic states, 4 runs (76 to 82 atoms): 20 to 328 s each on 16 vCPUs (AMD EPYC).", "a search for a fragment's poses with the learned potential PET-MAD (70 atoms): 334 s on 16 vCPUs (AMD EPYC).", "a search for a step's saddles with the learned potential PET-MAD, 2 runs (70 to 82 atoms): 656 to 965 s each on 16 vCPUs (AMD EPYC).", "a search for a fragment's poses among spectators with the learned potential PET-MAD (82 atoms): 482 s on 16 vCPUs (AMD EPYC).", "rev-vdW-DF2 search for a saddle and its ends in our DFT code, with the learned potential PET-MAD choosing the steps (82 atoms): 963 s on 16 vCPUs (AMD EPYC).", "r²SCAN+rVV10 single point on a slab in our DFT code, with a search for lower electronic states, 2 runs (76 to 82 atoms): 150 to 381 s each on 16 vCPUs (AMD EPYC).", "optB88-vdW single point on a slab in our DFT code, with a search for lower electronic states, 2 runs (76 to 82 atoms): 68 to 391 s each on 16 vCPUs (AMD EPYC, Intel Xeon).", "RPBE single point on a slab in our DFT code, with a search for lower electronic states, 2 runs (76 to 82 atoms): 35 to 185 s each on 16 vCPUs (AMD EPYC).", "rev-vdW-DF2 force constants of an adsorbate by finite differences in our DFT code (82 atoms): 757 s on 16 vCPUs (AMD EPYC)."]}